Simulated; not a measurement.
{"formula": "ICl5", "space_group": "Pm", "property": "Bader charges", "method": {"name": "r²SCAN+rVV10, with Bader's analysis of the density", "program": "our DFT code", "known_error": "In our tests on over 100 crystals, our DFT code's and VASP's mean charges of an element differed by 0.01 e in the median, and by about 0.3 e at most, in perchlorates, where our DFT code's match a calculation with all the electrons."}, "notes": ["Sites are numbered by element in the order of the structure's list, and are given only where an element's atoms differ by 0.05 e or more.", "A Bader charge is not an oxidation state: in a salt it's usually smaller, and in an alloy it also counts how the atoms share the space.", "Our own script averages the atoms' charges, and gives any maximum of the density on a bond between two like atoms of a non-metal or metalloid to those atoms.", "Electrons between the atoms, as in an electride, count as an atom's unless the density has a maximum there.", "The values leave out spin–orbit coupling."], "caution": "The crystal's structure or ground state is in some doubt; see the notes after the results.", "structure": {"cell": {"a": 4.783, "b": 5.113, "c": 7.735, "beta": 93.54}, "sites": [["I", "1a", 0, 0, 0], ["Cl", "1a", 0.3624, 0, 0.2399], ["Cl", "1a", 0.6213, 0, 0.7709], ["Cl", "1b", 0.1588, 0.5, 0.5831], ["Cl", "1b", 0.7664, 0.5, 0.4785], ["Cl", "1b", 0.9209, 0.5, 0.0445]], "relaxed_in": "r²SCAN+rVV10", "starting_structure": "a calculated one from the Alexandria database"}, "values": {"mean_charges_e": {"I": 1.13, "Cl": -0.23}, "charges_of_unlike_sites_e": {"Cl1": -0.42, "Cl2": -0.41, "Cl3": 0.0, "Cl4": 0.01, "Cl5": -0.31}, "mean_basin_volumes_Å3": {"I": 27.5, "Cl": 30.9}}, "ground_state": {"method": "r²SCAN+rVV10", "program": "our DFT code", "energy_above_hull_meV_per_atom": 102, "magnetic_order": "none"}, "notes_on_the_results": {"notes": ["The basins leave out 4% of the cell, where the density is under 0.001 electrons per bohr³.", "The remaining notes are on the crystal's structure and ground state.", "In our runs, under 1% of the halogen-rich crystals that began from a measured structure were metals without moments. So the real crystal may distort, split its valences or take moments, and have a gap, though HSE06 seldom opened one in such a metal's own structure."]}, "run_times": {"this_property": ["Our DFT code, r²SCAN+rVV10 single point with Bader charges (6 atoms, 480 k-points): 16 s on 16 vCPUs (Intel Xeon)."]}}